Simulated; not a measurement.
{"series": "on hydroxylated monoclinic HfO₂(-111), with 2.3 terminal OH and 2.3 bridging OH per nm²: M(EtCp)₂ binds at O–H and loses EtCp as EtCpH", "what_changes": "the central atom M", "about": "These values are gathered from the members' own records, and the series may have further members that aren't given here. A pair of members is compared in the methods that have both. The methods disagree on it if two put it in opposite orders, each by more than any stated margin, and it's otherwise too close to tell if one is within that margin. Signs are counted likewise. A percentage is null where the mean size is within the margin. Agreement between methods doesn't show that they're right.", "quantities": [{"quantity": "the barrier from the lowest earlier minimum on the surface to the saddle, in eV", "methods_and_checks": ["Plane-wave PAW DFT on slabs in the DFT code, with no zero-point terms. A learned potential proposed the structures, r²SCAN+rVV10 converged them, and any other method is a single point on those. This sort of step missed our check against measurements. Against 4 measured apparent activation energies, of silanes with silica's OH and of water with Al–CH₃, with zero-point terms added, r²SCAN+rVV10 was off by 0.27 eV on average (31% of their mean size), and too low in 2. On the same structures the error was 0.26 eV (30%) in HSE06-D3(BJ), 0.28 eV (33%) in rev-vdW-DF2, 0.48 eV (56%) in RPBE. Of 5 differences over 0.3 eV between those cases, r²SCAN+rVV10 had the right sign in 3, and was off by 0.45 eV (55%) on average. One reference was measured in supercritical CO₂, and one is our slope through two measured rates. No barrier of a metal precursor, or on a nitride, was checked. As a rough test of energies, one molecule's ligand exchanges in r²SCAN+rVV10 released this share of a whole cycle's measured heat, which includes the film's condensation: 72% for Al₂O₃. RPBE has no dispersion term, so can put a state that dispersion binds, as it does a large adsorbed molecule, far too high. The methods' agreement is therefore also counted without it."], "members": [{"member": "Mn", "note": "Its own record lists a doubt.", "r²SCAN+rVV10": 0.58, "HSE06-D3(BJ)": 0.62, "rev-vdW-DF2": 0.5, "RPBE": 0.72, "ωB97M-V": 0.82}, {"member": "Ru", "note": "Its own record lists a doubt. Its largest rise ends at a product far above its lowest.", "r²SCAN+rVV10": 1.98, "HSE06-D3(BJ)": 2.17, "rev-vdW-DF2": 1.83, "RPBE": 1.87, "ωB97M-V": 2.25}], "agreement": {"margin": 0.03, "all methods but RPBE": {"on_each_member's_sign": {"agree": 2, "disagree": 0}, "on_each_pair's_order": {"agree": 1, "disagree": 0}}, "all methods": {"on_each_member's_sign": {"agree": 2, "disagree": 0}, "on_each_pair's_order": {"agree": 1, "disagree": 0}}, "HSE06-D3(BJ) against r²SCAN+rVV10": {"on_each_member's_sign": {"agree": 2, "disagree": 0}, "on_each_pair's_order": {"agree": 1, "disagree": 0}, "mean_difference": 0.115, "mean_absolute_difference_as_percent_of_the_mean_size": 9.0, "mean_absolute_difference_in_changes_between_members_as_percent_of_their_mean_size": 10.7}, "rev-vdW-DF2 against r²SCAN+rVV10": {"on_each_member's_sign": {"agree": 2, "disagree": 0}, "on_each_pair's_order": {"agree": 1, "disagree": 0}, "mean_difference": -0.115, "mean_absolute_difference_as_percent_of_the_mean_size": 9.0, "mean_absolute_difference_in_changes_between_members_as_percent_of_their_mean_size": 5.0}, "ωB97M-V against r²SCAN+rVV10": {"on_each_member's_sign": {"agree": 2, "disagree": 0}, "on_each_pair's_order": {"agree": 1, "disagree": 0}, "mean_difference": 0.255, "mean_absolute_difference_as_percent_of_the_mean_size": 19.9, "mean_absolute_difference_in_changes_between_members_as_percent_of_their_mean_size": 2.1}, "RPBE against r²SCAN+rVV10": {"on_each_member's_sign": {"agree": 2, "disagree": 0}, "on_each_pair's_order": {"agree": 1, "disagree": 0}, "mean_difference": 0.015, "mean_absolute_difference_as_percent_of_the_mean_size": 9.8, "mean_absolute_difference_in_changes_between_members_as_percent_of_their_mean_size": 17.9}}}, {"quantity": "the largest rise on the whole way from the reactants to the products, any desorption included, in eV", "methods_and_checks": ["Plane-wave PAW DFT on slabs in the DFT code, with no zero-point terms. A learned potential proposed the structures, r²SCAN+rVV10 converged them, and any other method is a single point on those. This sort of step missed our check against measurements. Against 4 measured apparent activation energies, of silanes with silica's OH and of water with Al–CH₃, with zero-point terms added, r²SCAN+rVV10 was off by 0.27 eV on average (31% of their mean size), and too low in 2. On the same structures the error was 0.26 eV (30%) in HSE06-D3(BJ), 0.28 eV (33%) in rev-vdW-DF2, 0.48 eV (56%) in RPBE. Of 5 differences over 0.3 eV between those cases, r²SCAN+rVV10 had the right sign in 3, and was off by 0.45 eV (55%) on average. One reference was measured in supercritical CO₂, and one is our slope through two measured rates. No barrier of a metal precursor, or on a nitride, was checked. As a rough test of energies, one molecule's ligand exchanges in r²SCAN+rVV10 released this share of a whole cycle's measured heat, which includes the film's condensation: 72% for Al₂O₃. RPBE has no dispersion term, so can put a state that dispersion binds, as it does a large adsorbed molecule, far too high. The methods' agreement is therefore also counted without it."], "members": [{"member": "Mn", "note": "Its own record lists a doubt.", "r²SCAN+rVV10": 0.59, "HSE06-D3(BJ)": 0.67, "rev-vdW-DF2": 0.5, "RPBE": 1.61, "ωB97M-V": 0.82}, {"member": "Ru", "note": "Its own record lists a doubt. Its largest rise ends at a product far above its lowest.", "r²SCAN+rVV10": 2.99, "HSE06-D3(BJ)": 3.18, "rev-vdW-DF2": 2.72, "RPBE": 2.64, "ωB97M-V": 3.21}], "agreement": {"margin": 0.03, "all methods but RPBE": {"on_each_member's_sign": {"agree": 2, "disagree": 0}, "on_each_pair's_order": {"agree": 1, "disagree": 0}}, "all methods": {"on_each_member's_sign": {"agree": 2, "disagree": 0}, "on_each_pair's_order": {"agree": 1, "disagree": 0}}, "HSE06-D3(BJ) against r²SCAN+rVV10": {"on_each_member's_sign": {"agree": 2, "disagree": 0}, "on_each_pair's_order": {"agree": 1, "disagree": 0}, "mean_difference": 0.135, "mean_absolute_difference_as_percent_of_the_mean_size": 7.5, "mean_absolute_difference_in_changes_between_members_as_percent_of_their_mean_size": 4.6}, "rev-vdW-DF2 against r²SCAN+rVV10": {"on_each_member's_sign": {"agree": 2, "disagree": 0}, "on_each_pair's_order": {"agree": 1, "disagree": 0}, "mean_difference": -0.18, "mean_absolute_difference_as_percent_of_the_mean_size": 10.1, "mean_absolute_difference_in_changes_between_members_as_percent_of_their_mean_size": 7.5}, "ωB97M-V against r²SCAN+rVV10": {"on_each_member's_sign": {"agree": 2, "disagree": 0}, "on_each_pair's_order": {"agree": 1, "disagree": 0}, "mean_difference": 0.225, "mean_absolute_difference_as_percent_of_the_mean_size": 12.6, "mean_absolute_difference_in_changes_between_members_as_percent_of_their_mean_size": 0.4}, "RPBE against r²SCAN+rVV10": {"on_each_member's_sign": {"agree": 2, "disagree": 0}, "on_each_pair's_order": {"agree": 1, "disagree": 0}, "mean_difference": 0.335, "mean_absolute_difference_as_percent_of_the_mean_size": 38.3, "mean_absolute_difference_in_changes_between_members_as_percent_of_their_mean_size": 57.1}}}, {"quantity": "the saddle's energy from the gas, in eV", "methods_and_checks": ["Plane-wave PAW DFT on slabs in the DFT code, with no zero-point terms. A learned potential proposed the structures, r²SCAN+rVV10 converged them, and any other method is a single point on those. This sort of step missed our check against measurements. Against 4 measured apparent activation energies, of silanes with silica's OH and of water with Al–CH₃, with zero-point terms added, r²SCAN+rVV10 was off by 0.27 eV on average (31% of their mean size), and too low in 2. On the same structures the error was 0.26 eV (30%) in HSE06-D3(BJ), 0.28 eV (33%) in rev-vdW-DF2, 0.48 eV (56%) in RPBE. Of 5 differences over 0.3 eV between those cases, r²SCAN+rVV10 had the right sign in 3, and was off by 0.45 eV (55%) on average. One reference was measured in supercritical CO₂, and one is our slope through two measured rates. No barrier of a metal precursor, or on a nitride, was checked. As a rough test of energies, one molecule's ligand exchanges in r²SCAN+rVV10 released this share of a whole cycle's measured heat, which includes the film's condensation: 72% for Al₂O₃. RPBE has no dispersion term, so can put a state that dispersion binds, as it does a large adsorbed molecule, far too high. The methods' agreement is therefore also counted without it."], "members": [{"member": "Mn", "note": "Its own record lists a doubt.", "r²SCAN+rVV10": -1.12, "HSE06-D3(BJ)": -1.38, "rev-vdW-DF2": -0.71, "RPBE": 1.61, "ωB97M-V": -0.98}, {"member": "Ru", "note": "Its own record lists a doubt. Its largest rise ends at a product far above its lowest.", "r²SCAN+rVV10": 0.9, "HSE06-D3(BJ)": 0.86, "rev-vdW-DF2": 0.98, "RPBE": 2.37, "ωB97M-V": 1.12}], "agreement": {"margin": 0.03, "all methods but RPBE": {"on_each_member's_sign": {"agree": 2, "disagree": 0}, "on_each_pair's_order": {"agree": 1, "disagree": 0}}, "all methods": {"on_each_member's_sign": {"agree": 1, "disagree": 1}, "on_each_pair's_order": {"agree": 1, "disagree": 0}}, "HSE06-D3(BJ) against r²SCAN+rVV10": {"on_each_member's_sign": {"agree": 2, "disagree": 0}, "on_each_pair's_order": {"agree": 1, "disagree": 0}, "mean_difference": -0.15, "mean_absolute_difference_as_percent_of_the_mean_size": 14.9, "mean_absolute_difference_in_changes_between_members_as_percent_of_their_mean_size": 10.9}, "rev-vdW-DF2 against r²SCAN+rVV10": {"on_each_member's_sign": {"agree": 2, "disagree": 0}, "on_each_pair's_order": {"agree": 1, "disagree": 0}, "mean_difference": 0.245, "mean_absolute_difference_as_percent_of_the_mean_size": 24.3, "mean_absolute_difference_in_changes_between_members_as_percent_of_their_mean_size": 16.3}, "ωB97M-V against r²SCAN+rVV10": {"on_each_member's_sign": {"agree": 2, "disagree": 0}, "on_each_pair's_order": {"agree": 1, "disagree": 0}, "mean_difference": 0.18, "mean_absolute_difference_as_percent_of_the_mean_size": 17.8, "mean_absolute_difference_in_changes_between_members_as_percent_of_their_mean_size": 4.0}, "RPBE against r²SCAN+rVV10": {"on_each_member's_sign": {"agree": 1, "disagree": 1}, "on_each_pair's_order": {"agree": 1, "disagree": 0}, "mean_difference": 2.1, "mean_absolute_difference_as_percent_of_the_mean_size": 207.9, "mean_absolute_difference_in_changes_between_members_as_percent_of_their_mean_size": 62.4}}}, {"quantity": "the adsorption energy, in eV", "methods_and_checks": ["Plane-wave PAW DFT on slabs in the DFT code, with no zero-point terms. A learned potential proposed the structures, r²SCAN+rVV10 converged them, and any other method is a single point on those. This sort of step missed our check against measurements. Against 4 measured apparent activation energies, of silanes with silica's OH and of water with Al–CH₃, with zero-point terms added, r²SCAN+rVV10 was off by 0.27 eV on average (31% of their mean size), and too low in 2. On the same structures the error was 0.26 eV (30%) in HSE06-D3(BJ), 0.28 eV (33%) in rev-vdW-DF2, 0.48 eV (56%) in RPBE. Of 5 differences over 0.3 eV between those cases, r²SCAN+rVV10 had the right sign in 3, and was off by 0.45 eV (55%) on average. One reference was measured in supercritical CO₂, and one is our slope through two measured rates. No barrier of a metal precursor, or on a nitride, was checked. As a rough test of energies, one molecule's ligand exchanges in r²SCAN+rVV10 released this share of a whole cycle's measured heat, which includes the film's condensation: 72% for Al₂O₃. RPBE has no dispersion term, so can put a state that dispersion binds, as it does a large adsorbed molecule, far too high. The methods' agreement is therefore also counted without it."], "members": [{"member": "Mn", "note": "Its own record lists a doubt.", "r²SCAN+rVV10": -1.7, "HSE06-D3(BJ)": -2.0, "rev-vdW-DF2": -1.2, "RPBE": 0.89, "ωB97M-V": -1.79}, {"member": "Ru", "note": "Its own record lists a doubt. In its adsorbed state a bond of the surface's own has already changed. Its largest rise ends at a product far above its lowest.", "r²SCAN+rVV10": -1.08, "HSE06-D3(BJ)": -1.31, "rev-vdW-DF2": -0.85, "RPBE": 0.5, "ωB97M-V": -1.13}], "agreement": {"margin": 0.03, "all methods but RPBE": {"on_each_member's_sign": {"agree": 2, "disagree": 0}, "on_each_pair's_order": {"agree": 1, "disagree": 0}}, "all methods": {"on_each_member's_sign": {"agree": 0, "disagree": 2}, "on_each_pair's_order": {"agree": 0, "disagree": 1}}, "HSE06-D3(BJ) against r²SCAN+rVV10": {"on_each_member's_sign": {"agree": 2, "disagree": 0}, "on_each_pair's_order": {"agree": 1, "disagree": 0}, "mean_difference": -0.265, "mean_absolute_difference_as_percent_of_the_mean_size": 19.1, "mean_absolute_difference_in_changes_between_members_as_percent_of_their_mean_size": 11.3}, "rev-vdW-DF2 against r²SCAN+rVV10": {"on_each_member's_sign": {"agree": 2, "disagree": 0}, "on_each_pair's_order": {"agree": 1, "disagree": 0}, "mean_difference": 0.365, "mean_absolute_difference_as_percent_of_the_mean_size": 26.3, "mean_absolute_difference_in_changes_between_members_as_percent_of_their_mean_size": 43.5}, "ωB97M-V against r²SCAN+rVV10": {"on_each_member's_sign": {"agree": 2, "disagree": 0}, "on_each_pair's_order": {"agree": 1, "disagree": 0}, "mean_difference": -0.07, "mean_absolute_difference_as_percent_of_the_mean_size": 5.0, "mean_absolute_difference_in_changes_between_members_as_percent_of_their_mean_size": 6.5}, "RPBE against r²SCAN+rVV10": {"on_each_member's_sign": {"agree": 0, "disagree": 2}, "on_each_pair's_order": {"agree": 0, "disagree": 1}, "mean_difference": 2.08, "mean_absolute_difference_as_percent_of_the_mean_size": 150.0, "mean_absolute_difference_in_changes_between_members_as_percent_of_their_mean_size": 162.9}}}, {"quantity": "the reaction energy, in eV", "methods_and_checks": ["Plane-wave PAW DFT on slabs in the DFT code, with no zero-point terms. A learned potential proposed the structures, r²SCAN+rVV10 converged them, and any other method is a single point on those. This sort of step missed our check against measurements. Against 4 measured apparent activation energies, of silanes with silica's OH and of water with Al–CH₃, with zero-point terms added, r²SCAN+rVV10 was off by 0.27 eV on average (31% of their mean size), and too low in 2. On the same structures the error was 0.26 eV (30%) in HSE06-D3(BJ), 0.28 eV (33%) in rev-vdW-DF2, 0.48 eV (56%) in RPBE. Of 5 differences over 0.3 eV between those cases, r²SCAN+rVV10 had the right sign in 3, and was off by 0.45 eV (55%) on average. One reference was measured in supercritical CO₂, and one is our slope through two measured rates. No barrier of a metal precursor, or on a nitride, was checked. As a rough test of energies, one molecule's ligand exchanges in r²SCAN+rVV10 released this share of a whole cycle's measured heat, which includes the film's condensation: 72% for Al₂O₃. RPBE has no dispersion term, so can put a state that dispersion binds, as it does a large adsorbed molecule, far too high. The methods' agreement is therefore also counted without it."], "members": [{"member": "Mn", "note": "Its own record lists a doubt. In RPBE another of its products lies lower.", "r²SCAN+rVV10": -1.25, "HSE06-D3(BJ)": -1.47, "rev-vdW-DF2": -1.02, "RPBE": -0.12, "ωB97M-V": -1.28}, {"member": "Ru", "note": "Its own record lists a doubt. Its largest rise ends at a product far above its lowest.", "r²SCAN+rVV10": 0.59, "HSE06-D3(BJ)": 0.54, "rev-vdW-DF2": 0.77, "RPBE": 1.57, "ωB97M-V": 0.68}], "agreement": {"margin": 0.03, "all methods but RPBE": {"on_each_member's_sign": {"agree": 2, "disagree": 0}, "on_each_pair's_order": {"agree": 1, "disagree": 0}}, "all methods": {"on_each_member's_sign": {"agree": 2, "disagree": 0}, "on_each_pair's_order": {"agree": 1, "disagree": 0}}, "HSE06-D3(BJ) against r²SCAN+rVV10": {"on_each_member's_sign": {"agree": 2, "disagree": 0}, "on_each_pair's_order": {"agree": 1, "disagree": 0}, "mean_difference": -0.135, "mean_absolute_difference_as_percent_of_the_mean_size": 14.7, "mean_absolute_difference_in_changes_between_members_as_percent_of_their_mean_size": 9.2}, "rev-vdW-DF2 against r²SCAN+rVV10": {"on_each_member's_sign": {"agree": 2, "disagree": 0}, "on_each_pair's_order": {"agree": 1, "disagree": 0}, "mean_difference": 0.205, "mean_absolute_difference_as_percent_of_the_mean_size": 22.3, "mean_absolute_difference_in_changes_between_members_as_percent_of_their_mean_size": 2.7}, "ωB97M-V against r²SCAN+rVV10": {"on_each_member's_sign": {"agree": 2, "disagree": 0}, "on_each_pair's_order": {"agree": 1, "disagree": 0}, "mean_difference": 0.03, "mean_absolute_difference_as_percent_of_the_mean_size": 6.5, "mean_absolute_difference_in_changes_between_members_as_percent_of_their_mean_size": 6.5}, "RPBE against r²SCAN+rVV10": {"on_each_member's_sign": {"agree": 2, "disagree": 0}, "on_each_pair's_order": {"agree": 1, "disagree": 0}, "mean_difference": 1.05, "mean_absolute_difference_as_percent_of_the_mean_size": 114.7, "mean_absolute_difference_in_changes_between_members_as_percent_of_their_mean_size": 8.2}}}]}